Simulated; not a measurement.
{"formula": "Ti2PtAgAl2", "space_group": "P-6m2", "property": "plasma frequency and Fermi velocity", "method": {"name": "r²SCAN", "program": "The DFT code and BoltzTraP2 26.3.1", "known_error": "In our tests on 28 metals, its plasma frequencies missed the measured ones by 13% in the median and were mostly too high, most of all in the magnets Fe and FeSn, at 1.7 and 2.6 times the measured."}, "notes": ["BoltzTraP2 interpolated the bands from 189 irreducible k-points. The sums over the Fermi surface are at 300 K, without spin–orbit coupling. The plasma frequency is Drude's, unscreened. All electrons are taken to have one mean free path λ, which isn't calculated. Correlations that make electrons heavier are left out.", "These are the figures of the magnetic order that is given, and can change much with that order.", "The remaining notes are on the crystal's structure and ground state.", "r²SCAN can give a metal moments that are too large, or that the real one lacks, and can choose the wrong order."], "caution": "The crystal's structure or ground state is in some doubt; see the notes after the results.", "structure": {"cell": {"a": 4.411, "c": 5.68}, "sites": [["Ti", "2g", 0, 0, 0.2403], ["Pt", "1c", "1/3", "2/3", 0], ["Ag", "1f", "2/3", "1/3", 0.5], ["Al", "1d", "1/3", "2/3", 0.5], ["Al", "1e", "2/3", "1/3", 0]], "relaxed_in": "r²SCAN", "starting_structure": "a calculated one from the Open Quantum Materials Database"}, "values": {"plasma_frequency_eV": 3.64, "rms_fermi_velocity_1e5_m_per_s": 4.29, "resistivity_times_mean_free_path_1e-16_ohm_m2": 17.1, "lowest_plasma_frequency_eV": 3.04, "highest_plasma_frequency_eV": 4.6, "resistivity_times_mean_free_path_along_best_axis_1e-16_ohm_m2": 11.4, "resistivity_times_mean_free_path_along_worst_axis_1e-16_ohm_m2": 22.7, "spin_polarisation_of_current_percent": -42}, "ground_state": {"method": "r²SCAN", "program": "dft", "energy_above_hull_meV_per_atom": 67, "magnetic_order": "ferromagnetic", "kind_of_order_is_decided_in_this_method": false}, "notes_on_the_results": {"notes": ["The plasma frequency is 3.04 eV in the ab plane and 4.60 along c, with a root mean square of 3.64.", "The resistivity times λ is 22.7 × 10⁻¹⁶ Ω m² in the ab plane and 11.4 along c, with a harmonic mean of 17.1.", "The mean plasma frequency is 1.97 eV for the majority spin and 3.06 eV for the minority spin, which add in squares. In these sums the two spins have 0.22 and 0.22 states per eV and atom, with root-mean-square velocities of 3.28 and 5.11 × 10⁵ m/s. With one relaxation time, the current's spin polarisation is 42%, in favour of the minority spin.", "The remaining notes are on the crystal's structure and ground state.", "The magnetic order is undecided, since the lowest states are too close to rank with confidence."]}, "run_times": {"this_property": ["r²SCAN single point with band energies, 3 runs (6 atoms, 12×12×12 k-mesh, spin-polarised): from 12 s (bands at 80 k-points) to 22 s (bands at 320 k-points) on 16 vCPUs (AMD EPYC), summing to 51 s.", "BoltzTraP2, band interpolation and Boltzmann transport, 2 runs (6 atoms, 13 bands): 10 s (80 irreducible k-points) and 11 s (189 irreducible k-points) on 4 vCPUs (AMD EPYC).", "Together these used 15 vCPU-minutes."]}}